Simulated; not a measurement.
{"formula": "YbPt2B", "space_group": "P6_222", "property": "a calculation that gave no result", "of": {"calculation": "small strains"}, "method": {"name": "small strains, for the crystal as relaxed in r²SCAN", "program": "The DFT code for the ground state"}, "notes": ["The remaining notes are on the crystal's structure and ground state.", "r²SCAN binds trivalent Yb too weakly, by about 0.6 eV for each Yb atom beyond its usual error, and divalent YbCl₂ by 0.4, in our tests against measurement. It also puts Yb's filled 4f levels too high, which narrows the gap of a compound of divalent Yb or closes it.", "r²SCAN can give a metal moments that are too large, or that the real one lacks, and can choose the wrong order."], "caution": "The crystal's structure or ground state is in some doubt; see the notes after the results.", "structure": {"cell": {"a": 5.378, "c": 7.694}, "sites": [["Yb", "3c", 0.5, 0, 0], ["Pt", "6i", 0.1482, 0.2964, 0], ["B", "3d", 0.5, 0, 0.5]], "relaxed_in": "r²SCAN", "starting_structure": "a calculated one from the Materials Project"}, "ground_state": {"method": "r²SCAN", "program": "dft", "energy_above_hull_meV_per_atom": 0, "magnetic_order": "ferrimagnetic", "kind_of_order_is_decided_in_this_method": false}, "notes_on_the_results": {"notes": ["A strained cell's electrons did not reach self-consistency.", "The remaining notes are on the crystal's structure and ground state.", "The magnetic order is undecided, since the lowest states are too close to rank with confidence."]}, "run_times": {"this_calculation": ["r²SCAN relaxation in a fixed cell for the elastic constants, with its SCF unconverged, 6 runs (12 atoms, 1,296 k-points, spin-polarised): 15 to 34 min each on 16 vCPUs (AMD EPYC), summing to 2.2 h.", "r²SCAN relaxation in a fixed cell for the elastic constants, 2 runs (12 atoms, 1,296 k-points, spin-polarised, 6 steps): 59 to 84 min each on 16 vCPUs (AMD EPYC).", "Together these used 74 vCPU-hours."]}}